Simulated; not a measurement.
{"formula": "BaMg2Ga2", "space_group": "I4/mmm", "property": "electric field gradients and quadrupole couplings", "method": {"name": "r²SCAN", "program": "dft", "known_error": "In our tests on 74 crystals, 83 quadrupole couplings of various elements lay typically 10% from the measured ones, and within 25% four times in five, though small ones can be far off."}, "caution": "Some of these results are doubtful; see the notes after them.", "structure": {"cell": {"a": 4.722, "c": 11.565}, "sites": [["Ba", "2a", 0, 0, 0], ["Mg", "4d", 0, 0.5, 0.25], ["Ga", "4e", 0, 0, 0.3894]], "relaxed_in": "r²SCAN", "starting_structure": "a calculated one from the Open Quantum Materials Database"}, "values": {"sites": null}, "ground_state": {"method": "r²SCAN", "program": "dft", "energy_above_hull_meV_per_atom": 0, "magnetic_order": "none"}, "notes_on_the_results": {"notes": ["The gradients are for atoms at rest. Vzz is the tensor's principal value of largest size, in 10²¹ V/m², and η its asymmetry. C_Q is the size of eQVzz/h, for ⁶⁹Ga, which has spin 3/2 and Q = +171 mb (Stone, IAEA, INDC(NDS)-0833, 2021). None is given as a value, since a gradient at Ga didn't settle.", "The gradient at Ga didn't settle, since its Vzz of about +0.39 changes by 0.10 on a coarser mesh of k-points.", "Vzz at other sites: Ba +8.49, Mg −0.26.", "At another element's site that isn't called unsure, a coarser mesh of k-points may change the gradient by up to a quarter, or by 0.04 × 10²¹ V/m² where it is small."]}, "run_times": {"this_property": ["r²SCAN single point with electric field gradients, 2 runs (5 atoms): 15 s (1,600 k-points) and 24 s (3,087 k-points) on 4 vCPUs (AMD EPYC)."]}}